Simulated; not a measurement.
{"formula": "AgAs3S5", "space_group": "C2/m", "property": "relaxed structure and formation energy", "method": {"name": "r²SCAN", "program": "dft", "known_error": "On compounds other than oxides and halides in our tests, it missed measured formation enthalpies by 0.06 eV per atom and volumes by 1.6% on average. Its competing phases and elements may have used any of our builds. Put on one zero, their energies agreed within 0.13 meV per atom in nine of ten, but about one magnetic run in fifty ended in another state."}, "notes": ["A learned potential took the relaxation's first steps, and DFT finished it. No distortion of lower symmetry was looked for, except any that an order of spins or orbitals brings, so the crystal may be unstable against one.", "The hull is built from a list of measured and predicted phases of these elements, in the same method. Most of those were relaxed by a learned potential and then loosely by DFT, which in a few left the potential's cell as it was.", "In our tests the cohesive energies of 22 transition metals missed by 0.4 eV per atom on average, and a compound carries its elements' errors in proportion.", "A label such as Ag1 counts that element's sites, in the structure's order.", "The formation energy is relative to fcc Ag, black As (not its usual form) and orthorhombic S₈.", "Our list of phases has no other structure of this formula, so none was compared.", "r²SCAN puts Cu's and Ag's filled d levels too high, so such a compound's gap is typically 0.6 to 1.1 eV too narrow, and can close."], "caution": "Some of these results are doubtful; see the notes after them.", "values": {"formation_energy_eV_per_atom": -0.088, "energy_above_hull_meV_per_atom": 84, "cohesive_energy_eV_per_atom": 3.0, "band_gap_eV": 0.46, "gap_is_direct": false, "least_direct_gap_eV": 0.48, "density_g_per_cm3": 4.29, "volume_Å3_per_atom": 21.22, "magnetic_order": "none", "dimensions_of_bonding": 3, "is_polar": false, "nearest_neighbours_Å": {"As–S": 2.2, "Ag–S": 2.49}, "neighbours": {"Ag1": "6 S (2 at 2.56 and 4 at 2.87 Å, the nearest two 180° apart) [AgS₆ octahedron, uneven bonds, angles 75 to 105°]", "Ag2": "6 S (2 at 2.49 and 4 at 2.97 Å, the nearest two 180° apart) [AgS₆ octahedron, uneven bonds, angles 76 to 104°]", "As1": "6 S at 2.43 to 2.76 Å [AsS₆ octahedron, uneven bonds, angles 80 to 97°]", "As2": "3 S (1 at 2.20 and 2 at 2.42 Å) [AsS₃ trigonal pyramid]", "As3": "5 S (1 at 2.27, 2 at 2.54 and 2 at 2.66 Å)", "S1": "3 As (1 at 2.43 and 2 at 2.54 Å) and 1 Ag at 2.56 Å", "S2": "3 As (2 at 2.42 and 1 at 2.76 Å, the nearest two 98° apart) and 2 Ag at 2.97 Å", "S3": "3 As (1 at 2.27 and 2 at 2.66 Å) and 2 Ag at 2.87 Å", "S4": "3 As (1 at 2.20 and 2 at 2.71 Å)", "S5": "2 As at 2.47 Å and 1 Ag at 2.49 Å"}, "shortest_distances_of_other_pairs_Å": {"Ag–Ag": 3.64}, "lowest_mixture_of_other_formulas": [{"formula": "As2S3", "space_group": "P2_1/c", "share_of_atoms": 0.556, "formation_energy_eV_per_atom": -0.168, "structure_is_from": "the Materials Project"}, {"formula": "AgAsS2", "space_group": "R-3", "share_of_atoms": 0.444, "formation_energy_eV_per_atom": -0.177, "structure_is_from": "the Materials Project"}], "energy_above_that_mixture_meV_per_atom": 84}, "structure": {"cell": {"a": 13.775, "b": 3.644, "c": 15.37, "beta": 98.11}, "sites": [["Ag", "2a", 0, 0, 0], ["Ag", "2d", 0, 0.5, 0.5], ["As", "4i", 0.0069, 0, 0.2891], ["As", "4i", 0.2765, 0, 0.6304], ["As", "4i", 0.2919, 0, 0.1018], ["S", "4i", 0.0804, 0, 0.8598], ["S", "4i", 0.146, 0, 0.4372], ["S", "4i", 0.3381, 0, 0.9655], ["S", "4i", 0.3661, 0, 0.7607], ["S", "4i", 0.4132, 0, 0.3464]], "relaxed_in": "r²SCAN", "before_relaxation": {"source": "a guess, made by putting other elements into another crystal's structure, and relaxing or resizing it with learned potentials", "space_group": "C2/m", "cell": {"a": 13.298, "b": 3.683, "c": 15.758, "beta": 98.23}, "sites": [["Ag", "2a", 0, 0, 0], ["Ag", "2d", 0, 0.5, 0.5], ["As", "4i", 0.0154, 0, 0.2885], ["As", "4i", 0.2651, 0, 0.6267], ["As", "4i", 0.2917, 0, 0.1005], ["S", "4i", 0.0793, 0, 0.8591], ["S", "4i", 0.1479, 0, 0.4324], ["S", "4i", 0.3415, 0, 0.9683], ["S", "4i", 0.3526, 0, 0.7569], ["S", "4i", 0.419, 0, 0.347]]}}, "notes_on_the_results": {"notes": ["With a gap as narrow as this crystal's, r²SCAN can put the wrong valley lowest, as it does in Ge.", "Through its 6 S, Ag1 shares edges with 2 Ag and 6 As, and corners with 6 As. Through its 6 S, Ag2 shares edges with 2 Ag and 6 As, and corners with 4 As. Through its 6 S, As1 shares edges with 2 Ag and 4 As, and corners with 1 Ag and 2 As (As–S–As 117°). Through its 3 S, As2 shares edges with 1 Ag and 2 As, and corners with 2 Ag and 2 As (As–S–As 98°). Through its 5 S, As3 shares edges with 3 Ag and 4 As, and corners with 2 Ag and 2 As (As–S–As 117°).", "No moments survive from a start with parallel spins.", "The band gap is indirect, from a point near k = (1, 0, −0.33) to the zone-boundary point k = (1, 0, −0.5). At their nearest, the two edges' k-points lie 0.07 Å⁻¹ apart. The least direct gap lies at a point near k = (1, 0, −0.44). Here k is in the reciprocal axes of the conventional cell."]}, "run_times": {"relaxation_and_ground_state": ["The learned potential PET-MAD, first guess at the structure, which DFT may not use (18 atoms): 12 s on 4 vCPUs (Intel Xeon).", "r²SCAN single point, 2 runs (18 atoms): 9 s (40 k-points, spin-polarised) and 10 s (120 k-points) on 16 vCPUs (AMD EPYC).", "r²SCAN relaxation, 2 runs (18 atoms): 11 s (120 k-points, 2 steps) and 31 s (54 k-points, 13 steps) on 16 vCPUs (AMD EPYC).", "r²SCAN single point with band energies, 3 runs (18 atoms, 80 k-points): from 7 s (bands at 11 k-points) to 22 s (bands at 112 k-points) on 16 vCPUs (AMD EPYC), summing to 39 s.", "Together these used 27 vCPU-minutes."]}}